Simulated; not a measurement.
{"formula": "CsBi4Te6", "space_group": "C2/m", "property": "a calculation that gave no result", "of": "relaxed structure and ground state", "method": {"name": "r²SCAN-L", "program": "VASP 6.6.1", "in_general": "The crystal is relaxed with density functional theory in VASP, a plane-wave PAW code, using r²SCAN-L, a meta-GGA functional that takes the density's Laplacian in place of the orbitals' kinetic energy, with spin. DFT starts from a learned potential's guess (PET-MAD or PET-OMat) where that lies near the starting structure, and from the starting structure too where the guess goes far. A few collinear magnetic orders are tried wherever a moment survives, and the relaxation keeps the starting symmetry unless such an order lowers it. All this is at 0 K, for perfectly ordered crystals, without zero-point energy, spin–orbit coupling, a Hubbard U or long-range dispersion forces. VASP gives the energies, forces and stresses, and our own optimiser moves the atoms and the cell, with the stress corrected for the finite cutoff. With moments it converges badly in VASP at these settings. In our tests on 16 small magnets a tenth of its runs failed, and only four crystals had a result after four or more hours on 16 CPUs. Four elements that it doesn't take here converged in it to energies that seem too low by over 0.1 eV per atom, and a compound could do the same."}, "notes": ["Its times may leave out other runs that it had begun."], "structure": {"relaxed_in": null, "starting_structure": "a measured one from the Crystallography Open Database", "before_relaxation": {"space_group": "C2/m", "cell": {"a": 51.68, "b": 4.385, "c": 14.458, "beta": 101.48}, "sites": [["Cs", "4i", 0.0544, 0, 0.0091], ["Cs", "4i", 0.313, 0, 0.984], ["Bi", "4i", 0.015, 0, 0.2875], ["Bi", "4i", 0.0395, 0, 0.636], ["Bi", "4i", 0.1362, 0, 0.2502], ["Bi", "4i", 0.1627, 0, 0.5917], ["Bi", "4i", 0.2647, 0, 0.2411], ["Bi", "4i", 0.2876, 0, 0.5888], ["Bi", "4i", 0.3856, 0, 0.2222], ["Bi", "4i", 0.4115, 0, 0.5632], ["Te", "4i", 0.0799, 0, 0.2845], ["Te", "4i", 0.1043, 0, 0.6001], ["Te", "4i", 0.1235, 0, 0.921], ["Te", "4i", 0.202, 0, 0.2563], ["Te", "4i", 0.2249, 0, 0.5766], ["Te", "4i", 0.2396, 0, 0.9015], ["Te", "4i", 0.3245, 0, 0.2572], ["Te", "4i", 0.3467, 0, 0.5726], ["Te", "4i", 0.3772, 0, 0.891], ["Te", "4i", 0.4426, 0, 0.2194], ["Te", "4i", 0.4678, 0, 0.5388], ["Te", "4i", 0.4924, 0, 0.8594]]}}, "notes_on_the_results": {"notes": ["It was stopped before it finished."]}, "run_times": {"this_calculation": ["The learned potential PET-MAD, first guess at the structure, which DFT may not use (44 atoms): 12 s on 4 vCPUs (AMD EPYC).", "VASP, r²SCAN-L single point, 2 runs (44 atoms, 10 k-points, spin-polarised, light settings): 4.1 to 4.6 h each on 16 vCPUs (AMD EPYC).", "The learned potential PET-OMat, finite-difference Hessian to precondition DFT's relaxation, 3 runs (44 atoms): 13 to 17 s each on 4 vCPUs, summing to 45 s.", "VASP, r²SCAN-L relaxation, unfinished, 2 runs (44 atoms, 20 k-points): 10 h each on 32 vCPUs (AMD EPYC).", "VASP, r²SCAN-L relaxation (44 atoms, 10 k-points, 4 steps): 4.0 h on 32 vCPUs (AMD EPYC).", "Together these used 908 vCPU-hours."]}}